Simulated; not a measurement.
{"formula": "Cs2KMoCl6", "space_group": "Fm-3m", "property": "band gap", "method": {"name": "HSE06, without phonons or spin–orbit coupling", "program": "dft", "known_error": "In our one test on a magnet of a 4d or 5d metal HSE06's gap was about 2 eV wider than the measured one, and in 44 magnetic insulators of 3d metals it missed by 0.7 eV on average."}, "notes": ["Whether the gap is direct is judged in the zone of the magnetic cell, which is twice as large as the crystal's primitive cell and folds its bands.", "Excitations within a partly filled d shell can absorb light far below this gap.", "An atomic sphere holds only a third to three quarters of a 4d or 5d ion's spin.", "The remaining notes are on the crystal's structure and ground state.", "r²SCAN+U+rVV10 can choose the wrong magnetic order, or give one to a crystal that really has none."], "caution": "The crystal's structure or ground state is in some doubt; see the notes after the results.", "values": {"band_gap_eV": 3.65, "gap_type": "indirect", "least_direct_gap_eV": 3.76, "sizes_of_the_largest_moments_within_atomic_spheres_μB": {"Mo": 2.1}}, "structure": {"cell": {"a": 10.754}, "sites": [["Cs", "8c", 0.25, 0.25, 0.25], ["K", "4a", 0, 0, 0], ["Mo", "4b", 0.5, 0.5, 0.5], ["Cl", "24e", 0.2711, 0, 0]], "relaxed_in": "r²SCAN+U+rVV10 (U = 2.7 eV on Mo)", "starting_structure": "a calculated one from the Materials Project"}, "ground_state": {"method": "r²SCAN+U+rVV10", "program": "dft", "energy_above_hull_meV_per_atom": 0, "band_gap_eV": 3.82, "magnetic_order": "antiferromagnetic"}, "notes_on_the_results": {"notes": ["The remaining notes are on the crystal's structure and ground state.", "The spins lie 7.6 Å or more apart and hardly couple, so they would be paramagnetic at all but the lowest temperatures.", "The gap in r²SCAN+U+rVV10 may be too narrow, but a U on Mo or W can also open a gap in a crystal that is really a metal."]}, "run_times": {"this_property": ["HSE06 single point with band energies (20 atoms, 8 k-points, bands at 4 k-points, spin-polarised): 38 s on 16 vCPUs (Intel Xeon).", "PBEsol+U single point (20 atoms, 4 k-points, spin-polarised): 8 s on 4 vCPUs (Intel Xeon).", "HSE06 single point (20 atoms, 8 k-points, spin-polarised): 17 s on 16 vCPUs (Intel Xeon).", "Together these used 15 vCPU-minutes."]}}